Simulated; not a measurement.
{"formula": "PaIr3", "space_group": "Pm-3m", "property": "plasma frequency and Fermi velocity", "method": {"name": "r²SCAN", "program": "The DFT code and BoltzTraP2 26.3.1", "known_error": "In our tests on 28 metals, its plasma frequencies missed the measured ones by 13% in the median and were mostly too high, most of all in the magnets Fe and FeSn, at 1.7 and 2.6 times the measured."}, "notes": ["BoltzTraP2 interpolated the bands from 140 irreducible k-points. The sums over the Fermi surface are at 300 K, without spin–orbit coupling. The plasma frequency is Drude's, unscreened. All electrons are taken to have one mean free path λ, which isn't calculated. Correlations that make electrons heavier are left out.", "In reality an actinide's 5f bands are much changed by spin–orbit coupling and by correlation, which are left out, so these figures are only a rough guide wherever those bands reach the Fermi level.", "The remaining notes are on the crystal's structure and ground state.", "Few compounds of Pa have been made, so a missing competing phase is likelier than usual.", "DFT can miss strong correlation in the 5f bands of protactinium, so the real states at the Fermi level may be quite different."], "structure": {"cell": {"a": 4.063}, "sites": [["Pa", "1a", 0, 0, 0], ["Ir", "3c", 0, 0.5, 0.5]], "relaxed_in": "r²SCAN", "starting_structure": "a measured one from the Crystallography Open Database"}, "values": {"plasma_frequency_eV": 5.79, "rms_fermi_velocity_1e5_m_per_s": 7.13, "resistivity_times_mean_free_path_1e-16_ohm_m2": 10.8}, "ground_state": {"method": "r²SCAN", "program": "dft", "energy_above_hull_meV_per_atom": 0, "magnetic_order": "none"}, "run_times": {"this_property": ["r²SCAN single point with band energies, 3 runs (4 atoms, 686 k-points): from 7 s (bands at 55 k-points) to 13 s (bands at 320 k-points) on 4 vCPUs (AMD EPYC), summing to 29 s.", "BoltzTraP2, band interpolation and Boltzmann transport, 2 runs (4 atoms, 5 bands): 12 s (55 irreducible k-points) and 12 s (140 irreducible k-points) on 4 vCPUs (AMD EPYC).", "Together these used 3.5 vCPU-minutes."]}}